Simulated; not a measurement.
{"formula": "CrIr3", "space_group": "Pm-3m", "property": "surface energy and work function", "of": {"face": "(1 1 1)", "termination": "CrIr3, with CrIr3 at 2.20 Å beneath it as cut"}, "method": {"name": "r²SCAN on a slab", "program": "dft", "known_error": "In our r²SCAN tests on four faces of Fe and Ni, work functions were 0.25 to 1.0 eV too low, and Fe's mean surface energy matched measurement; other magnets' are untested."}, "notes": ["The slab was started in the crystal's magnetic order, and no other was tried at the face.", "The surface stress is rough: in our test on one face of a metal, it went from 0.8 to 1.9 N/m with the mesh and the thickness.", "The moments are sizes, for each element's outermost atoms, however deep those lie. Each is within a sphere whose radius is about 0.4 of its atom's shortest bond, so a change in that bond at the face changes the value by that alone.", "The cut breaks 23.9 Cr–Ir (2.69 Å) and 23.9 Ir–Ir (2.69 Å) bonds per nm², for the two new faces together.", "The slab is bare and stoichiometric. A learned potential (PET-OMat) chose its cut and starting positions, from which r²SCAN relaxed it. A reconstruction may have been missed, and no other thickness was tried.", "The values leave out spin–orbit coupling.", "The remaining notes are on the crystal's structure and ground state.", "r²SCAN can give a metal moments that are too large, or that the real one lacks, and can choose the wrong order."], "values": {"surface_energy_J_per_m2": 2.65, "work_function_eV": 5.15, "tensile_surface_stress_averaged_over_directions_N_per_m": 2.4, "outer_atoms_move_out_from_slab_middle_A": {"Ir": -0.06, "Cr": -0.02}, "moment_within_spheres_of_topmost_atoms_μB": {"Ir": 0.4, "Cr": 2.97}, "their_moment_within_spheres_in_the_crystal_μB": {"Ir": 0.34, "Cr": 2.33}}, "structure": {"cell": {"a": 3.806}, "sites": [["Cr", "1a", 0, 0, 0], ["Ir", "3c", 0, 0.5, 0.5]], "relaxed_in": "r²SCAN", "starting_structure": "a calculated one from the Materials Project", "slab": {"atoms": 20, "thickness_A": 11.0, "surface_cell": {"a": 5.38, "b": 5.38, "gamma": 60.0}}}, "ground_state": {"method": "r²SCAN", "program": "dft", "energy_above_hull_meV_per_atom": 0, "magnetic_order": "ferromagnetic"}, "run_times": {"this_property": ["The learned potential PET-OMat, first guess at the structure, which DFT may not use (4 atoms): 10 s on 4 vCPUs (Intel Xeon).", "The learned potential PET-OMat, screening and relaxations of candidate slabs, 3 runs (at most 96 atoms): from 17 s (1 face) to 66 s (8 faces) on 16 vCPUs (AMD EPYC), summing to 1.8 min.", "r²SCAN relaxation in a fixed cell, 5 runs (spin-polarised, cell with vacuum): from 55 s (12 atoms, 100 k-points, 5 steps) to 12 min (32 atoms, 35 k-points, 6 steps) on 16 vCPUs (AMD EPYC), summing to 20 min.", "r²SCAN single point, 6 runs (spin-polarised): from 65 s (20 atoms, 121 k-points, cell with vacuum) to 6.0 min (32 atoms, 88 k-points, cell with vacuum) on 16 vCPUs, summing to 20 min.", "r²SCAN single point, 3 runs (4 atoms, spin-polarised): from 51 s (4,050 k-points) to 3.3 min (4,125 k-points) on 4 vCPUs, summing to 7.1 min.", "Together these used 12 vCPU-hours.", "These runs were for 5 cuts of its faces together."]}}